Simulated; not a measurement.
{"material": "amorphous Sn₇₁Al₁₉Ga₁₀ oxide", "family": "amorphous oxide semiconductors", "design": {"base": "Sn", "second": "Al", "second_percent": 19, "third": "Ga", "third_percent": 10, "fourth": null, "fourth_percent": 0}, "nominal_atomic_percent": {"Al": 6.65, "Ga": 3.5, "O": 64.97, "Sn": 24.87}, "method": "One cell of this glass, which learned potentials quenched from the melt and DFT then relaxed. One cell's values scatter about the glass's. Springs kept the hot anions from pairing. So fast a quench leaves more disorder than a real glass has, and the composition may really crystallise or unmix. VASP then calculated the cells in r²SCAN+rVV10 at one k-point, without spin. A cell counts as relaxed if no force is over 0.15 eV/Å. A learned potential proposes how the ions follow a strain or a field, and directions in which it slides are pinned. That can leave one cell's modulus a fifth too high. The moduli are Voigt's averages, an upper bound. Neighbours are counted within 1.32 times the cation's usual distance to its three nearest anions, and their means are over the cations. The mean bond length averages each kind of bond's median. The formation energy is from the elements' crystals and molecules, whose runs had their own cutoff and k-meshes, with no correction. The electrons' responses are plain r²SCAN's. ε∞ is from our DFT code, by perturbation theory on a 3×3×3 mesh, with the cells as VASP had relaxed them. The ions' part of κ is VASP's, with Born charges from a finite field at one k-point. The spectrum is VASP's, of independent electrons on a 3×3×3 mesh, with the empty bands raised by HSE06's shift. Tauc's line is fitted where α is 30,000 to 200,000 per cm, and no gap is given where it ends well below the cells' lowest transitions. The index is at 633 nm, from our DFT code's ε∞, with that spectrum's dispersion.", "check_against_measurements": {"summary": "Against measurements on dense films and bulk glasses of oxides and oxynitrides, this method's mean error, and its root-mean-square error in a change, were: density 1% low and 5% (45 cases); Young's modulus 18% low and 21% (29 cases); index 1% high and 3% (34 cases); dielectric constant κ 3% low and 37% (76 cases); Tauc gap 13% low and 23% (31 cases, and 1 with no value). Over amorphous materials of all sorts, they were 1% high and 2% for 50 bond lengths, and 1% high and 13% for 53 coordination numbers. No formation energy or thermal conductivity was compared. Those cases had ε∞ from VASP's finite field at one k-point, so the index and κ with our DFT code's ε∞ haven't been compared with measurements.", "properties": {"density": {"bar": "met", "least_change_taken_as_resolved": "12%"}, "Young's modulus": {"bar": "missed, with an error in a change of 21% (23% among films), against a bar of 11% and 64% for predicting no change", "least_change_taken_as_resolved": "26%"}, "refractive index": {"bar": "missed, with an error in a change of 4.1% among films, against a bar of 3.5% and 19% for predicting no change", "least_change_taken_as_resolved": "7%"}, "dielectric constant κ": {"bar": "missed, with an error in a change of 37% (45% among films), against a bar of 15% and 90% for predicting no change", "least_change_taken_as_resolved": "57%"}, "mean bond length": {"bar": "missed, with an error in a change of 2.7% among films, against a bar of 2% and 22% for predicting no change", "least_change_taken_as_resolved": "4%"}, "mean coordination number": {"bar": "missed, with an error in a change of 13% (15% among films), against a bar of 10% and 69% for predicting no change", "least_change_taken_as_resolved": "17%"}}}, "atoms_in_the_cell": {"Al": 7, "Ga": 3, "O": 65, "Sn": 25}, "density_g_per_cm3": 5.971, "youngs_modulus_gpa": 133.445, "mean_coordination": 5.543, "mean_bond_length_angstrom": 2.016, "formation_energy_ev_per_atom": -1.999, "static_dielectric_constant": 15.484, "refractive_index": 2.04, "tauc_gap_ev": 2.656, "bulk_modulus_gpa": 125.365, "shear_modulus_gpa": 50.448, "electronic_dielectric_constant": 3.993, "hse06_gap_between_levels_at_gamma_ev": 2.337, "failures": [], "structure_from_the_learned_potential": {"cubic_cell_side_angstrom": 10.716, "positions_angstrom": {"Al": [[8.157, 7.731, 3.696], [9.372, 1.932, 0.026], [3.789, 3.632, 1.55], [5.933, 2.343, 3.54], [6.099, 9.092, 0.182], [10.579, 6.531, 3.958], [1.565, 0.881, 4.677]], "Ga": [[1.494, 9.607, 8.958], [4.065, 7.751, 9.081], [9.474, 7.194, 8.832]], "O": [[0.893, 5.272, 1.187], [2.008, 2.378, 5.766], [4.286, 5.427, 1.723], [2.365, 2.605, 0.96], [7.649, 2.49, 0.377], [5.382, 9.815, 6.443], [2.732, 3.699, 3.124], [9.04, 9.456, 2.394], [5.211, 2.572, 1.937], [3.646, 7.357, 7.292], [0.375, 2.176, 3.867], [0.763, 7.683, 8.836], [3.06, 9.938, 7.893], [6.766, 0.472, 9.178], [5.398, 8.992, 9.299], [4.307, 1.825, 7.838], [6.417, 10.463, 1.239], [5.044, 8.187, 1.375], [7.4, 7.969, 0.567], [0.04, 0.002, 5.055], [8.461, 10.003, 6.615], [6.208, 3.653, 8.788], [5.786, 0.639, 3.907], [9.841, 5.147, 4.885], [9.741, 3.81, 10.57], [8.446, 1.234, 4.002], [9.09, 2.125, 8.891], [7.227, 3.614, 3.683], [1.272, 10.706, 2.846], [10.704, 5.234, 7.701], [6.722, 6.554, 2.934], [10.364, 1.673, 1.456], [1.555, 2.967, 8.751], [6.994, 1.475, 6.563], [2.618, 5.871, 9.215], [1.472, 8.176, 6.151], [8.687, 8.821, 9.217], [3.802, 10.575, 1.975], [8.25, 5.69, 8.497], [4.346, 4.398, 7.046], [4.99, 2.985, 4.927], [4.083, 8.305, 4.11], [1.737, 0.267, 10.244], [9.894, 6.843, 10.634], [9.596, 7.43, 7.018], [9.813, 8.057, 4.535], [5.209, 6.383, 9.823], [1.554, 6.219, 3.928], [7.626, 6.726, 5.226], [9.815, 3.972, 2.63], [2.969, 10.682, 5.044], [0.027, 10.221, 7.919], [9.163, 0.172, 10.515], [4.173, 3.472, 10.417], [6.943, 9.076, 4.002], [2.271, 7.763, 1.795], [7.504, 5.139, 0.494], [2.741, 8.477, 10.14], [1.911, 4.908, 6.226], [9.622, 2.996, 6.341], [0.494, 8.92, 0.46], [4.376, 0.724, 10.192], [7.102, 4.413, 6.206], [9.368, 6.712, 2.628], [4.364, 5.56, 4.507]], "Sn": [[8.823, 5.611, 6.541], [6.05, 6.404, 1.049], [0.712, 3.402, 7.051], [5.23, 9.628, 2.921], [4.376, 4.786, 8.979], [8.017, 3.935, 9.515], [2.814, 1.922, 9.774], [4.998, 10.707, 8.243], [2.155, 9.831, 1.27], [3.273, 6.685, 3.132], [6.38, 5.333, 4.514], [5.772, 2.939, 6.9], [9.195, 8.968, 0.482], [3.214, 3.92, 5.115], [3.414, 9.068, 6.006], [9.451, 5.324, 1.192], [8.719, 0.108, 8.505], [6.012, 1.461, 0.307], [0.9, 3.194, 2.146], [10.024, 0.335, 3.057], [10.33, 9.132, 6.176], [9.196, 3.13, 4.392], [7.023, 10.626, 5.352], [1.372, 6.968, 0.078], [1.66, 6.521, 7.398]]}}, "structure_relaxed_by_dft": {"cubic_cell_side_angstrom": 10.701, "positions_angstrom": {"Al": [[8.151, 7.726, 3.68], [9.37, 1.93, 0.029], [3.783, 3.625, 1.555], [5.918, 2.346, 3.533], [6.095, 9.07, 0.183], [10.568, 6.529, 3.957], [1.563, 0.89, 4.683]], "Ga": [[1.49, 9.591, 8.946], [4.072, 7.748, 9.053], [9.444, 7.183, 8.819]], "O": [[0.899, 5.249, 1.186], [1.999, 2.369, 5.784], [4.28, 5.412, 1.717], [2.363, 2.589, 0.976], [7.646, 2.485, 0.376], [5.383, 9.792, 6.428], [2.733, 3.706, 3.127], [9.023, 9.438, 2.395], [5.208, 2.572, 1.928], [3.643, 7.332, 7.27], [0.386, 2.186, 3.867], [0.763, 7.681, 8.824], [3.069, 9.909, 7.884], [6.762, 0.5, 9.148], [5.412, 8.985, 9.28], [4.302, 1.822, 7.808], [6.412, 10.447, 1.228], [5.035, 8.167, 1.367], [7.397, 7.949, 0.573], [0.034, 0.017, 5.056], [8.443, 9.979, 6.598], [6.195, 3.644, 8.78], [5.775, 0.642, 3.896], [9.833, 5.145, 4.885], [9.735, 3.806, 10.552], [8.436, 1.227, 3.985], [9.095, 2.126, 8.869], [7.211, 3.613, 3.688], [1.272, 10.666, 2.848], [10.673, 5.217, 7.719], [6.715, 6.535, 2.925], [10.361, 1.672, 1.456], [1.558, 2.964, 8.744], [6.998, 1.482, 6.532], [2.597, 5.849, 9.209], [1.47, 8.17, 6.142], [8.661, 8.817, 9.197], [3.797, 10.562, 1.967], [8.218, 5.685, 8.482], [4.329, 4.394, 7.032], [4.972, 2.982, 4.915], [4.081, 8.289, 4.105], [1.723, 0.268, 10.236], [9.885, 6.822, 10.617], [9.605, 7.412, 7.001], [9.803, 8.057, 4.521], [5.201, 6.366, 9.806], [1.557, 6.204, 3.934], [7.618, 6.726, 5.217], [9.786, 3.965, 2.629], [2.973, 10.672, 5.035], [0.024, 10.217, 7.905], [9.155, 0.173, 10.503], [4.154, 3.467, 10.407], [6.931, 9.058, 3.986], [2.267, 7.734, 1.791], [7.491, 5.124, 0.486], [2.751, 8.468, 10.133], [1.887, 4.903, 6.219], [9.585, 2.998, 6.335], [0.491, 8.897, 0.46], [4.369, 0.723, 10.166], [7.079, 4.417, 6.206], [9.358, 6.702, 2.623], [4.357, 5.56, 4.509]], "Sn": [[8.8, 5.608, 6.531], [6.04, 6.385, 1.044], [0.691, 3.395, 7.057], [5.22, 9.616, 2.913], [4.358, 4.773, 8.965], [8.01, 3.924, 9.497], [2.799, 1.917, 9.78], [4.998, 10.696, 8.222], [2.155, 9.802, 1.265], [3.271, 6.669, 3.126], [6.366, 5.337, 4.515], [5.765, 2.934, 6.887], [9.183, 8.955, 0.481], [3.199, 3.917, 5.122], [3.41, 9.05, 5.99], [9.433, 5.313, 1.19], [8.712, 0.112, 8.485], [6.007, 1.461, 0.298], [0.899, 3.204, 2.147], [10.017, 0.331, 3.049], [10.314, 9.127, 6.164], [9.18, 3.123, 4.383], [7.013, 10.607, 5.335], [1.377, 6.945, 0.069], [1.646, 6.514, 7.386]]}}, "run_times": ["r²SCAN response to a field in our DFT code, 4 runs (97 to 100 atoms): 24 to 28 s each on one H100."]}